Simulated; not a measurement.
{"formula": "BiCuOSe", "space_group": "P4/nmm", "property": "point defect", "of": {"defect": "Pb on Bi's site"}, "method": {"name": "r²SCAN supercell at one k-point, searched from several starting structures in PBEsol, relaxed in VASP, given its energies by single points in our DFT code, corrected for its size, and set against HSE06's band edges", "program": "VASP 6.6.1 for the supercells' structures, with our DFT code for their energies, our DFT code for the band edges and the permittivity, and pydefect 0.10.1 for the correction", "known_error": "Twenty-four acceptors' levels were 0.26 eV from measured ones on average, and mostly too deep; formation energies were 0.5 eV off for Schottky and Frenkel pairs, nearly all in halides, and a like calculation of neutral oxygen vacancies was 0.8 eV off. All those tests but the oxygen vacancies' had VASP's energies for the supercells, and not our DFT code's. The cells weren't relaxed again in our DFT code, which would usually change the energies only slightly."}, "notes": ["Charges from +1 to −1 were calculated, in a supercell of 64 atoms whose images lie 11.1 Å apart. There, at one mean-value k-point, away from Γ, VASP relaxed seven defect structures with PBEsol, and then, with r²SCAN, the best at each charge that the defect held. A relaxation stops, often at its first step in the second functional, once it is predicted to gain under 4 meV more in the first or 8 meV in the second, and that gain is counted. One that runs out of steps may have up to 50 meV left. The size correction (after Kumagai and Oba) uses a static permittivity of 40 to 136 by axis.", "Spin–orbit coupling is left out, and could move a level in the 6p shell of Pb by half an eV or more, though hardly one in its 6s shell.", "Only the nearest neighbours are listed, so longer bonds may be left out.", "The remaining notes are on the crystal's structure and ground state.", "The ground state's two gaps alone don't show whether spin–orbit coupling has inverted the bands.", "r²SCAN puts Cu's and Ag's filled d levels too high, so such a compound's gap is typically 0.6 to 1.1 eV too narrow, and can close.", "With spin–orbit coupling a gap in r²SCAN is usually too narrow, unless the bands are inverted, so it needn't be nearer the real one than the gap without."], "structure": {"origin_choice": 2, "cell": {"a": 3.916, "c": 9.035}, "sites": [["Bi", "2c", 0.25, 0.25, 0.3612], ["Cu", "2a", 0.75, 0.25, 0], ["O", "2b", 0.75, 0.25, 0.5], ["Se", "2c", 0.25, 0.25, 0.8276]], "relaxed_in": "r²SCAN", "starting_structure": "a calculated one from the Materials Project"}, "values": {"host_band_gap_eV": 1.13, "stable_charges": [0, -1], "transition_levels": [{"charges": "0/-1", "above_valence_band_eV": 0.0, "below_conduction_band_eV": 1.13, "kind": "shallow acceptor"}], "formation_energy_with_fermi_level_at_valence_band_top_eV": {"0": 0.52, "-1": 0.53}, "formation_energy_with_fermi_level_in_mid_gap_eV": -0.04, "growth_for_these_energies": {"favours_the_defect": "most", "chemical_potentials_from_elements_at_0_K_eV": {"Pb": -1.46, "Bi": -0.96}, "in_equilibrium_with": ["solid PbBi₃Cu₄O₄Se₄ from the Materials Project"]}}, "ground_state": {"method": "r²SCAN", "program": "our DFT code", "energy_above_hull_meV_per_atom": 0, "magnetic_order": "none"}, "notes_on_the_results": {"notes": ["Aligned by the mean electrostatic potential, HSE06's valence-band top lies 0.55 eV below r²SCAN's, and its conduction-band bottom 0.05 eV above r²SCAN's, whose gap is 0.54 eV with the supercell's settings. These values leave out spin–orbit coupling, which narrows the ground state's gap by 0.35 eV. Unless it is said below, a deep level stays put while those edges move, so its depth changes by that edge's shift.", "The formation energies and levels are from single points in our DFT code with r²SCAN, at the same k-point, on the structures that VASP relaxed: the perfect cell's and the defect's at a charge of −1. The elements' energies are our DFT code's too, as the chemical potentials are. The structures, the spins, the orbitals that decide which states count and the band masses are VASP's. So are r²SCAN's own gap and band edges above.", "The level (0/−1) is shallow: no deeper state of its hole was found by a search that began in PBEsol, and a hydrogen-like model with a calculated band mass of 0.61 free-electron masses binds it by under 0.01 eV.", "At a charge of −1, it has 4 O at 2.50 Å and 4 Se at 3.23 Å, where Bi had 4 O at 2.33 Å and 4 Se at 3.25 Å.", "O₂ is taken as no richer than at 1000 K and 1 bar, and all else is at 0 K. With the Fermi level less than 0.61 eV below the conduction-band bottom its energy is below zero, so it would form until it had pushed the Fermi level back."]}, "run_times": {"this_property": ["Our DFT code, r²SCAN single point (8 atoms, 64 k-points): 7 s on 4 vCPUs (Intel Xeon).", "Our DFT code, r²SCAN single point, 3 runs: from 6 s (8 atoms, 256 k-points) to 49 s (64 atoms, 1 k-point) on 4 vCPUs (Intel Xeon), summing to 94 s.", "Our DFT code, HSE06 single point with band energies (8 atoms, 147 k-points, bands at 6 k-points): 1.7 min on 16 vCPUs (Intel Xeon).", "Our DFT code, r²SCAN single point with band energies (8 atoms, 128 k-points, bands at 4 k-points): 8 s on 4 vCPUs (Intel Xeon).", "Our DFT code, r²SCAN DFPT Γ-point phonons, permittivity and Born charges with their ground state (8 atoms, 256 k-points, 1,014-point k-mesh for the density and further k-points of its own for the field's response): 2.1 min on 4 vCPUs (AMD EPYC 9R45).", "Our DFT code, r²SCAN DFPT Γ-point phonons with their ground state (8 atoms, 1,152 k-points): 6 s on one H100 GPU.", "pydefect, finite-size charge corrections, 6 runs: 2 to 4 s each on 4 vCPUs (AMD EPYC), summing to 16 s.", "Its runs, timed or not, include those on the perfect crystal, and any on an element, but not those behind its hull of competing phases."]}}